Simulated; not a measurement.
{"material": "amorphous HfO₂", "defect": "O vacancy", "method": "These results are calculated by density functional theory, in the hybrid HSE06 unless a key names another functional. The film is modelled by 6 periodic cells, with no surface, which were chosen from 12 for a low energy and a wide gap. First the learned potential PET-MAD-S 1.6 quenched them from the melt at about 70 K/ps, with springs to keep hot anions from pairing. r²SCAN then aged each by keeping whichever of over 100 local disturbances lowered it, and r²SCAN+rVV10 relaxed it to zero stress. Plain r²SCAN then relaxed its atoms once more. Each site is a random O atom of a cell. The film only relaxes about the defect, and isn't melted or annealed with it. The search can move the defect by a bond or more, and to another place at each charge. Our plane-wave PAW DFT code relaxed each charge at fixed volume and spin, first in r²SCAN (500 eV) from distorted starts and from the neighbouring charges' structures, and then in HSE06 (450 eV) from the best of those, at Γ. Spin–orbit coupling and zero-point motion are left out. Charged cells have Kumagai and Oba's correction, and vertical levels that of Gake et al., both in our own code, with the film's dielectric constants from perturbation theory in r²SCAN, at Γ in one to three of its cells.", "known_error": "In our tests, mostly on vacancies, H and main-group guests in oxides and nitrides, a site's thermodynamic level in HSE06 moved by 0.05 eV in VASP at the same structures (root mean square), by 0.2 in a cell four times as large, and by 0.2 with 60% more starts, which moved a mean of six sites by 0.1. Most hardly moved, and a few by 1 eV or more. Those starts moved HSE06's vertical levels by 0.4 eV, and formation energies in both HSE06 and r²SCAN by 0.2, apart from two sites in Si₃N₄. Where we compared them, HSE06's gaps of such cells lay from about 1.5 eV under measured ones (SiO₂ and AlN) to about 1 over (Nb₂O₅), so whether a level near an edge is in a real film's gap isn't settled.", "check_against_measurements": "In HSE06, eleven vertical levels in amorphous oxides were 0.9 eV from measured absorption, photoemission and detrapping energies (root mean square), which misses our bar of 0.6, though an absorption also has the attraction that these leave out. The error in a change was 1.2 eV, against 2.1 for predicting none. HSE06's thermodynamic levels in two silicate glasses failed against redox potentials in melts: under 80% of pairs were in order, and changes were worse than predicting none. A melt compensates each charge and these cells don't, and the errors follow the defect's charge, by about 1 eV for each unit.", "definitions": "A level is the Fermi level at which two relaxed charges are equal in energy, whatever barrier lies between them. A vertical level keeps the atoms of its first charge, and has no attraction between electron and hole. Each method's edges are its own highest filled and lowest empty levels of the same cell with nothing added. They can be tail states, and they and the film's own traps can lie on the miscoordinated atoms that a fast quench leaves. U is the level at which a charge gains an electron less that at which it loses one. It is given only at sites where every carrier is on or beside the defect, so its mean needn't be the difference of the mean levels. A carrier counts as spread if under about half of it lies in a sphere of 15 atoms' volume. So small a cell can't hold a shallow, hydrogen-like state. A state with no unpaired electron is spin-restricted. Each method has its own state of each charge, which is the lowest that it found, except that one with a spread carrier has to be 0.7 eV lower to count, and one with a carrier trapped elsewhere 0.5 eV. Charges that weren't tried can be lower, as the film itself can trap further carriers. A bond is any contact within 0.45 Å of the covalent radii's sum that no third atom bridges at over 80°. Formation energies have the Fermi level at the method's own valence edge, and exchange atoms with O₂ molecules. They leave out what the glass itself gained, where undoing the defect shows a gain. That as first relaxed is of the vacancy where it was made, with no search. An atom's spin or share is that in its Voronoi cell.", "charges_tried": ["+2", "+1", "0", "−1", "−2"], "site": "1 of 12", "place_angstrom": [7.83, 7.12, 3.82], "bonds_of_the_O_that_was_there_in_r2scan": "Hf at 2.10, Hf at 2.12, Hf at 2.16, Hf at 2.40 Å", "the_host_cells_atoms_by_number_of_bonds_in_r2scan": {"Hf": {"6": 14, "7": 14, "8": 8}, "O": {"2": 1, "3": 41, "4": 29, "5": 1}}, "structure_before_relaxing_made_from_the_r2scan_host": {"lattice_angstrom": [[10.566, 0.143, -0.157], [0.142, 10.863, -0.103], [-0.16, -0.101, 11.085]], "positions_angstrom": {"Hf1": [2.83, 9.88, 4.2], "Hf2": [1.1, 7.46, 5.82], "Hf3": [1.39, 3.92, 6.67], "Hf4": [3.85, 0.9, 6.82], "Hf5": [7.63, 8.93, 0.02], "Hf6": [0.51, 0.97, 2.54], "Hf7": [5.43, 5.91, 0.82], "Hf8": [6.88, 2.79, 9.57], "Hf9": [0.2, 3.37, 9.79], "Hf10": [7.76, 5.95, 9.0], "Hf11": [4.7, 8.28, 9.58], "Hf12": [6.27, 1.46, 5.02], "Hf13": [2.4, 4.17, 1.29], "Hf14": [4.3, 10.54, 1.34], "Hf15": [9.91, 8.02, 3.05], "Hf16": [9.15, 10.54, 5.29], "Hf17": [3.37, 2.3, 9.87], "Hf18": [4.66, 7.24, 6.59], "Hf19": [7.89, 0.35, 2.36], "Hf20": [9.37, 0.56, 10.02], "Hf21": [6.86, 10.21, 8.13], "Hf22": [10.09, 8.23, 8.78], "Hf23": [8.76, 3.55, 6.16], "Hf24": [6.33, 8.5, 3.11], "Hf25": [0.06, 4.59, 3.46], "Hf26": [2.98, 2.38, 4.25], "Hf27": [1.3, 10.69, 7.79], "Hf28": [5.25, 2.62, 1.64], "Hf29": [8.43, 3.65, 1.19], "Hf30": [0.07, 6.25, 0.44], "Hf31": [7.87, 7.48, 5.91], "Hf32": [2.57, 5.91, 9.0], "Hf33": [5.49, 4.24, 6.86], "Hf34": [1.37, 9.25, 11.39], "Hf35": [6.95, 5.21, 3.91], "Hf36": [3.57, 5.76, 3.68], "O37": [3.37, 9.23, 10.92], "O38": [9.57, 8.49, 5.09], "O39": [4.22, 0.54, 4.81], "O40": [8.63, 4.25, 3.15], "O41": [2.27, 2.12, 6.36], "O42": [9.65, 5.28, 9.69], "O43": [1.65, 5.54, 2.61], "O44": [7.63, 1.1, 8.89], "O45": [7.4, 4.0, 7.93], "O46": [3.64, 5.94, 1.58], "O47": [0.39, 12.24, 8.94], "O48": [6.81, 3.52, 5.24], "O49": [5.11, 5.43, 5.17], "O50": [10.19, 3.73, 7.6], "O51": [8.99, 2.66, 10.37], "O52": [10.46, 3.65, 5.08], "O53": [4.62, 2.68, 5.79], "O54": [3.1, 7.26, 5.18], "O55": [4.35, 1.15, 11.2], "O56": [5.33, 8.9, 7.7], "O57": [0.48, 11.11, 0.58], "O58": [2.15, -0.59, 2.12], "O59": [1.9, 2.61, -0.04], "O60": [2.14, 3.74, 8.69], "O61": [1.23, 8.68, 4.12], "O62": [7.28, 10.46, 4.15], "O63": [7.04, 4.73, 10.56], "O64": [3.84, 1.41, 2.5], "O65": [6.16, 7.8, 1.01], "O66": [2.97, 0.69, 8.67], "O67": [1.38, 2.88, 2.81], "O68": [6.01, 9.84, 10.01], "O69": [10.43, 4.32, 0.96], "O70": [8.49, 10.78, 0.35], "O71": [8.93, 7.05, 7.67], "O72": [0.64, 8.7, 7.35], "O73": [0.51, 8.13, 1.46], "O74": [8.61, 9.6, 9.19], "O75": [5.5, 6.5, 3.01], "O76": [8.98, 7.48, 10.52], "O77": [10.68, 6.4, 4.44], "O78": [6.57, 1.85, 3.04], "O79": [4.28, 3.85, 0.23], "O80": [2.4, 4.37, 4.91], "O81": [1.57, 5.08, 10.73], "O82": [3.95, 5.31, 7.51], "O83": [3.97, 3.81, 2.96], "O84": [8.25, 5.44, 5.61], "O85": [5.99, 8.08, 5.23], "O86": [9.84, 10.76, 3.3], "O87": [0.06, 11.17, 6.43], "O88": [6.11, -0.6, 1.78], "O89": [9.62, 6.34, 2.04], "O90": [6.39, 6.3, 7.3], "O91": [4.21, 6.37, 10.19], "O92": [3.28, 7.69, 8.19], "O93": [6.61, 7.43, 9.67], "O94": [6.91, 2.36, 0.45], "O95": [5.85, 0.65, 6.95], "O96": [9.22, 1.97, 2.02], "O97": [1.09, 7.4, 10.07], "O98": [8.2, 1.56, 5.74], "O99": [6.47, 4.42, 1.95], "O100": [8.0, 9.49, 6.66], "O101": [0.52, 9.84, 9.56], "O102": [8.29, 8.94, 2.13], "O103": [1.32, 5.94, 7.26], "O104": [1.69, 0.76, 4.18], "O105": [2.78, 10.13, 6.31], "O106": [4.37, 9.18, 3.05], "O107": [5.03, 2.86, 8.65]}}, "gap_in_hse06_ev": 5.63, "gap_in_r2scan_ev": 4.49, "levels": [{"charges": "+2/+1", "above_valence_edge_in_hse06_ev": 5.15, "below_conduction_edge_in_hse06_ev": 0.48, "above_valence_edge_in_r2scan_ev": 4.28}, {"charges": "+1/0", "above_valence_edge_in_hse06_ev": 4.57, "below_conduction_edge_in_hse06_ev": 1.06, "above_valence_edge_in_r2scan_ev": 3.84}, {"charges": "0/−1", "above_valence_edge_in_hse06_ev": 5.26, "below_conduction_edge_in_hse06_ev": 0.38, "above_valence_edge_in_r2scan_ev": 4.38}, {"charges": "−1/−2", "above_valence_edge_in_hse06_ev": 5.2, "below_conduction_edge_in_hse06_ev": 0.44, "above_valence_edge_in_r2scan_ev": 4.38}, {"charges": "+2/0", "above_valence_edge_in_hse06_ev": 4.86, "below_conduction_edge_in_hse06_ev": 0.77, "above_valence_edge_in_r2scan_ev": 4.06}, {"charges": "0/−2", "above_valence_edge_in_hse06_ev": 5.23, "below_conduction_edge_in_hse06_ev": 0.41, "above_valence_edge_in_r2scan_ev": 4.38}], "vertical_levels": [{"from_charge": "+1", "to_charge": "+2", "above_valence_edge_in_hse06_ev": 4.12, "below_conduction_edge_in_hse06_ev": 1.51}, {"from_charge": "0", "to_charge": "+1", "above_valence_edge_in_hse06_ev": 3.12, "below_conduction_edge_in_hse06_ev": 2.51}, {"from_charge": "−1", "to_charge": "0", "above_valence_edge_in_hse06_ev": 4.36, "below_conduction_edge_in_hse06_ev": 1.27}, {"from_charge": "−2", "to_charge": "−1", "above_valence_edge_in_hse06_ev": 4.32, "below_conduction_edge_in_hse06_ev": 1.32}], "u_by_charge_in_hse06_ev": {"+1": -0.58, "0": 0.68, "−1": -0.06}, "neutral_formation_energy_as_first_relaxed_in_hse06_ev": 5.88, "neutral_formation_energy_as_first_relaxed_in_r2scan_ev": 6.14, "states_in_hse06": [{"charge": "+2", "unpaired_electrons": 0, "lowest_of_the_charges_tried_at_fermi_levels": "below 4.86 eV", "formation_energy_in_hse06_ev": -3.85, "formation_energy_in_r2scan_ev": -1.98, "correction_included_in_hse06_ev": 0.13, "O_atoms_that_moved_over_1.2_angstrom_and_may_have_moved_the_defect": 2, "unpaired_electrons_tried_in_either_method": [0], "starts": {"HSE06": 1, "r²SCAN": 8}, "largest_force_ev_per_angstrom": 0.025, "relaxed_positions_of_atoms_that_moved_over_0.15_angstrom": {"Hf7": [5.61, 5.97, 0.6], "Hf13": [2.33, 3.99, 1.28], "Hf24": [6.35, 8.68, 3.2], "Hf35": [7.0, 5.06, 3.91], "O38": [9.42, 8.43, 4.98], "O43": [1.82, 5.56, 2.45], "O46": [4.59, 6.3, 2.31], "O65": [6.35, 7.73, 1.26], "O75": [7.44, 6.99, 3.78], "O77": [10.81, 6.45, 4.36], "O91": [3.98, 6.45, 10.39], "O93": [6.4, 7.15, 9.92]}}, {"charge": "+1", "unpaired_electrons": 1, "carriers": "on or beside the defect", "formation_energy_in_hse06_ev": 1.3, "formation_energy_in_r2scan_ev": 2.3, "correction_included_in_hse06_ev": -0.02, "O_atoms_that_moved_over_1.2_angstrom_and_may_have_moved_the_defect": 1, "atoms_with_most_spin": [{"atom": "Hf31", "spin": 0.28, "from_where_the_vacancy_was_made_angstrom": 2.0, "bonds": "O at 2.13, O at 2.16, O at 2.17, O at 2.18, O at 2.18, O at 2.18, O at 2.34 Å"}, {"atom": "Hf24", "spin": 0.23, "from_where_the_vacancy_was_made_angstrom": 2.2, "bonds": "O at 2.09, O at 2.11, O at 2.11, O at 2.20, O at 2.22, O at 2.22, O at 2.29 Å"}], "other_minima": [{"uncorrected_energy_over_this_in_hse06_ev": -0.39, "unpaired_electrons": 1, "carriers": "some trapped elsewhere in the film"}], "unpaired_electrons_tried_in_either_method": [1], "starts": {"HSE06": 2, "r²SCAN": 17}, "largest_force_ev_per_angstrom": 0.028, "relaxed_positions_of_atoms_that_moved_over_0.15_angstrom": {"Hf7": [5.61, 5.98, 0.62], "Hf13": [2.34, 3.99, 1.28], "Hf24": [6.43, 8.7, 3.28], "Hf35": [7.01, 5.02, 3.93], "Hf36": [3.47, 5.73, 3.8], "O43": [1.79, 5.55, 2.45], "O46": [4.48, 6.29, 2.24], "O65": [6.36, 7.72, 1.29], "O75": [7.43, 6.93, 3.75], "O77": [10.82, 6.41, 4.35], "O85": [5.8, 8.16, 5.22], "O91": [4.0, 6.43, 10.37], "O93": [6.41, 7.16, 9.93]}}, {"charge": "0", "unpaired_electrons": 0, "carriers": "on or beside the defect", "lowest_of_the_charges_tried_at_fermi_levels": "above 4.86 eV and below 5.23 eV", "formation_energy_in_hse06_ev": 5.88, "formation_energy_in_r2scan_ev": 6.14, "other_minima": [{"uncorrected_energy_over_this_in_hse06_ev": -0.23, "unpaired_electrons": 0, "carriers": "some trapped elsewhere in the film"}, {"uncorrected_energy_over_this_in_hse06_ev": 0.09, "unpaired_electrons": 2, "carriers": "some trapped elsewhere in the film"}], "unpaired_electrons_tried_in_either_method": [0, 2], "starts": {"HSE06": 3, "r²SCAN": 22}, "largest_force_ev_per_angstrom": 0.007}, {"charge": "−1", "unpaired_electrons": 1, "carriers": "on or beside the defect", "formation_energy_in_hse06_ev": 11.14, "formation_energy_in_r2scan_ev": 10.52, "correction_included_in_hse06_ev": 0.16, "atoms_with_most_spin": [{"atom": "Hf31", "spin": 0.26, "from_where_the_vacancy_was_made_angstrom": 2.0, "bonds": "O at 2.07, O at 2.10, O at 2.16, O at 2.19, O at 2.20, O at 2.44 Å"}, {"atom": "Hf35", "spin": 0.18, "from_where_the_vacancy_was_made_angstrom": 2.1, "bonds": "O at 2.10, O at 2.11, O at 2.13, O at 2.17, O at 2.22, O at 2.22 Å"}, {"atom": "Hf24", "spin": 0.16, "from_where_the_vacancy_was_made_angstrom": 2.1, "bonds": "O at 2.11, O at 2.14, O at 2.15, O at 2.18, O at 2.32, O at 2.38, O at 2.43 Å"}], "other_minima": [{"uncorrected_energy_over_this_in_hse06_ev": -0.35, "unpaired_electrons": 1, "carriers": "some trapped elsewhere in the film"}], "unpaired_electrons_tried_in_either_method": [1], "starts": {"HSE06": 2, "r²SCAN": 15}, "largest_force_ev_per_angstrom": 0.018}, {"charge": "−2", "unpaired_electrons": 0, "carriers": "on or beside the defect", "lowest_of_the_charges_tried_at_fermi_levels": "above 5.23 eV", "formation_energy_in_hse06_ev": 16.33, "formation_energy_in_r2scan_ev": 14.9, "correction_included_in_hse06_ev": 0.46, "other_minima": [{"uncorrected_energy_over_this_in_hse06_ev": -0.37, "unpaired_electrons": 0, "carriers": "some trapped elsewhere in the film"}], "unpaired_electrons_tried_in_either_method": [0], "starts": {"HSE06": 2, "r²SCAN": 15}, "largest_force_ev_per_angstrom": 0.016, "relaxed_positions_of_atoms_that_moved_over_0.15_angstrom": {"Hf15": [9.83, 8.12, 3.18], "Hf16": [9.01, 10.41, 5.22], "Hf24": [6.52, 8.52, 3.32], "Hf31": [7.97, 7.47, 5.78], "O38": [9.82, 8.41, 5.31], "O62": [7.15, 10.58, 4.08], "O65": [5.93, 7.88, 0.71], "O72": [0.8, 8.65, 7.48], "O75": [5.63, 6.55, 2.95], "O86": [9.78, 10.62, 3.22], "O87": [-0.03, 10.99, 6.41], "O102": [8.18, 8.78, 2.03]}}]}